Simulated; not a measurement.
{"formula": "Hg2CdS3", "space_group": "Cmc2_1", "property": "surface energy and band edges", "of": {"face": "(1 1 0)", "termination": "HgCdS2, with Hg2S2 at 2.08 Å beneath it as cut"}, "method": {"name": "r²SCAN+rVV10 on a slab, with HSE06 for the band edges that are marked so", "program": "dft", "known_error": "In our tests on ten faces, ionisation energies were on average 0.4 eV off in HSE06 and 0.8 in r²SCAN, and up to 1.1 and 1.7 too low (MgO), and seven faces' affinities 0.3 and 0.4 eV off on average, and up to 0.9 and 1.2; the surface energy is untested."}, "notes": ["The cut breaks 4.1 Cd–S (2.53 Å) and 4.1 Hg–S (2.55 Å) bonds per nm², for the two new faces together.", "The slab is bare and stoichiometric. A learned potential (PET-OMat) chose its cut and starting positions, from which r²SCAN+rVV10 relaxed it, with its middle held. A reconstruction may have been missed.", "The values leave out spin–orbit coupling."], "caution": "The crystal's structure or ground state is in some doubt; see the notes after the results.", "values": {"surface_energy_J_per_m2": 0.42, "ionisation_energy_eV": 5.77, "electron_affinity_eV": 5.36, "ionisation_energy_hse06_eV": 6.11, "electron_affinity_hse06_eV": 5.08, "gap_at_face_eV": 0.41, "tensile_surface_stress_averaged_over_directions_N_per_m": 0.2, "outer_atoms_move_out_from_slab_middle_A": {"S": 0.1, "Cd": -0.61, "Hg": -0.2}}, "structure": {"cell": {"a": 12.475, "b": 7.204, "c": 6.789}, "sites": [["Hg", "8b", 0.1667, 0.1674, 0], ["Cd", "4a", 0, 0.3338, 0.4987], ["S", "4a", 0, 0.3359, 0.1254], ["S", "8b", 0.1655, 0.1673, 0.6227]], "relaxed_in": "r²SCAN+rVV10", "starting_structure": "a calculated one from the Alexandria database", "slab": {"atoms": 36, "thickness_A": 18.7, "surface_cell": {"a": 6.79, "b": 7.2, "gamma": 90.0}}}, "ground_state": {"method": "r²SCAN+rVV10", "program": "dft", "energy_above_hull_meV_per_atom": 32, "magnetic_order": "none"}, "notes_on_the_results": {"notes": ["Another cut of this face gives 0.36 J/m², as the mean of its two sides.", "The remaining notes are on the crystal's structure and ground state.", "In r²SCAN+rVV10, a gap as narrow as this crystal's is often half the real one, or less."]}, "run_times": {"this_property": ["The learned potential PET-OMat, first guess at the structure, which DFT may not use (12 atoms): 11 s on 4 vCPUs (AMD EPYC).", "The learned potential PET-OMat, screening and relaxations of candidate slabs, 3 runs (at most 128 atoms): from 39 s (1 face) to 3.9 min (12 faces) on 16 vCPUs (Intel Xeon), summing to 5.3 min.", "r²SCAN+rVV10 relaxation in a fixed cell, 7 runs (cell with vacuum): from 22 s (24 atoms, 16 k-points, 7 steps) to 86 s (36 atoms, 16 k-points, 6 steps) on 16 vCPUs (AMD EPYC), summing to 6.5 min.", "r²SCAN+rVV10 single point, 9 runs (cell with vacuum): from 16 s (24 atoms, 9 k-points) to 45 s (36 atoms, 20 k-points) on 16 vCPUs (AMD EPYC), summing to 4.7 min.", "r²SCAN+rVV10 single point, 5 runs: from 27 s (24 atoms, 9 k-points, cell with vacuum) to 41 s (12 atoms, 150 k-points) on 4 vCPUs (AMD EPYC), summing to 2.8 min.", "r²SCAN+rVV10 single point with band energies, 3 runs (36 atoms, 20 k-points, cell with vacuum): from 48 s (bands at 16 k-points) to 70 s (bands at 20 k-points) on 16 vCPUs (AMD EPYC), summing to 2.9 min.", "r²SCAN+rVV10 single point with band energies (12 atoms, 64 k-points, bands at 1 k-point): 21 s on 4 vCPUs (AMD EPYC).", "HSE06 single point (12 atoms, 64 k-points): 36 s on 16 vCPUs (AMD EPYC).", "HSE06 single point, 3 runs (24 atoms, 9 k-points, cell with vacuum): 66 to 79 s each on 16 vCPUs (AMD EPYC), summing to 3.5 min.", "Together these used 6.5 vCPU-hours.", "These runs were for 4 cuts of its faces together."]}}